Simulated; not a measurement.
{"formula": "Sr2SnSe4", "space_group": "P2_1/m", "property": "relaxed structure and formation energy", "method": {"name": "r²SCAN+rVV10", "program": "dft"}, "notes": ["A learned potential took the relaxation's first steps, and DFT finished it. No distortion of lower symmetry was looked for, except any that an order of spins or orbitals brings, so the crystal may be unstable against one.", "The values with spin–orbit coupling rest on a further run, with no atom moved. All the others leave it out.", "The hull is built from a list of measured and predicted phases of these elements, in the same method. Most of those were relaxed by a learned potential and then loosely by DFT, which in a few left the potential's cell as it was.", "A label such as Sr1 counts that element's sites, in the structure's order.", "The formation energy is relative to fcc Sr (ferromagnetic in r²SCAN+rVV10, unlike the real metal; the moments lower that metal by about 8 meV per Sr atom), grey Sn and trigonal Se.", "The gap in r²SCAN+rVV10 is typically 20 to 30% too narrow, by our tests."], "values": {"formation_energy_eV_per_atom": -1.503, "energy_above_hull_meV_per_atom": 51, "cohesive_energy_eV_per_atom": 4.1, "band_gap_eV": 1.73, "gap_is_direct": true, "least_direct_gap_eV": 1.73, "density_g_per_cm3": 4.85, "volume_Å3_per_atom": 29.82, "magnetic_order": "none", "formation_energy_with_spin_orbit_eV_per_atom": -1.501, "band_gap_with_spin_orbit_eV": 1.69, "least_direct_gap_with_spin_orbit_eV": 1.69, "dimensions_of_bonding": 3, "is_polar": false, "nearest_neighbours_Å": {"Sn–Se": 2.5, "Sr–Se": 3.11}, "neighbours": {"Sr1": "8 Se (6 at 3.16 to 3.23 and 2 at 3.85 Å) and 2 Sn at 3.67 and 3.85 Å [1 more Se at 4.55 Å]", "Sr2": "8 Se (6 at 3.11 to 3.22 and 2 at 3.81 Å)", "Sn": "4 Se (2 at 2.50 and 2 at 2.52 Å) [SnSe₄ tetrahedron, angles 97 to 116°]", "Se1": "1 Sn at 2.50 Å and 4 Sr (1 at 3.11, 1 at 3.17 and 2 at 3.85 Å)", "Se2": "1 Sn at 2.50 Å and 4 Sr (1 at 3.11, 1 at 3.16 and 2 at 3.81 Å)", "Se3": "1 Sn at 2.52 Å and 4 Sr at 3.18 to 3.23 Å"}, "lowest_mixture_of_other_formulas": [{"formula": "SrSe", "space_group": "Fm-3m", "share_of_atoms": 0.571, "formation_energy_eV_per_atom": -2.388, "structure_is_from": "the Materials Project"}, {"formula": "SnSe2", "space_group": "P-3m1", "share_of_atoms": 0.429, "formation_energy_eV_per_atom": -0.443, "structure_is_from": "the Materials Project"}], "energy_above_that_mixture_meV_per_atom": 51}, "structure": {"cell": {"a": 7.216, "b": 7.162, "c": 8.464, "beta": 107.38}, "sites": [["Sr", "2e", 0.2281, 0.25, 0.0598], ["Sr", "2e", 0.2386, 0.25, 0.5574], ["Sn", "2e", 0.761, 0.25, 0.1914], ["Se", "2e", 0.567, 0.25, 0.8926], ["Se", "2e", 0.5715, 0.25, 0.3945], ["Se", "4f", 0.0048, 0.5129, 0.2543]], "relaxed_in": "r²SCAN+rVV10", "before_relaxation": {"source": "a calculated one from the Alexandria database", "space_group": "P2_1/m", "cell": {"a": 7.324, "b": 7.282, "c": 8.564, "beta": 107.3}, "sites": [["Sr", "2e", 0.2283, 0.25, 0.0598], ["Sr", "2e", 0.2348, 0.25, 0.5564], ["Sn", "2e", 0.7578, 0.25, 0.1903], ["Se", "2e", 0.5632, 0.25, 0.8924], ["Se", "2e", 0.5679, 0.25, 0.3929], ["Se", "4f", 0.002, 0.5115, 0.2534]]}}, "notes_on_the_results": {"notes": ["Through its 8 Se, Sr1 shares faces with 2 Sr, edges with 6 Sr and 4 Sn, and corners with 6 Sr. Through its 8 Se, Sr2 shares faces with 2 Sr, edges with 6 Sr and 3 Sn, and corners with 6 Sr and 2 Sn. Through its 4 Se, Sn shares edges with 7 Sr, and corners with 2 Sr.", "Another structure of this formula, one built by analogy with a form of Sr₂GeSe₄, in space group Ama2, lies 38 meV per atom below the crystal. That structure has a formation energy of −1.541 eV per atom and 30.1 Å³ per atom, and is listed with 14 atoms in its primitive cell. On its own mesh of k-points, that structure's gap is 2.4 eV in r²SCAN+rVV10.", "No moments survive from a start with parallel spins.", "The band gap is direct, at Γ."], "on_the_method": {"known_error": "On compounds with a large volume per atom in our tests, it missed measured formation enthalpies by 0.06 eV per atom and volumes by 1.7% on average. Its competing phases and elements may have used any of our builds. Put on one zero, their energies agreed within 0.13 meV per atom in nine of ten, but about one magnetic run in fifty ended in another state."}}, "run_times": {"relaxation_and_ground_state": ["The learned potential PET-MAD, first guess at the structure, which DFT may not use (14 atoms): 20 s on 4 vCPUs (AMD EPYC).", "r²SCAN+rVV10 single point, 2 runs (14 atoms): 13 s (16 k-points) and 25 s (24 k-points, spin-polarised) on 4 vCPUs (AMD EPYC).", "r²SCAN+rVV10 single point (14 atoms, 96 k-points): 10 s on 16 vCPUs (AMD EPYC).", "r²SCAN+rVV10 relaxation (14 atoms, 24 k-points, 5 steps): 12 s on 16 vCPUs (AMD EPYC).", "r²SCAN+rVV10 single point with band energies, 2 runs (14 atoms, 24 k-points): 8 s (bands at 22 k-points) and 14 s (bands at 73 k-points) on 16 vCPUs (AMD EPYC).", "r²SCAN+rVV10+SOC single point with band energies (14 atoms, 16 k-points, bands at 13 k-points): 18 s on 16 vCPUs (AMD EPYC).", "Together these used 20 vCPU-minutes."]}}